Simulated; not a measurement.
{"material": "CuZn on Ge(001)", "family": "metallic compounds on silicon and germanium", "design": {"semiconductor": "Ge", "face": "(001)", "contact": "CuZn"}, "name": "CuZn on Ge(001)", "semiconductor": "Ge", "semiconductor_face": "(001)", "contact": "CuZn", "contact_structure": "relaxed from COD 9008814", "contact_space_group": "Pm-3m", "spin": "none, so any magnetic order is left out", "terminating_element": null, "segregated_element": null, "method": "Periodic cells of alternating semiconductor and contact, each with two interfaces and its own orientation of the contact, which takes the strain. The learned potential PET-MAD chose each cell's endings and arrangement. Our DFT code then relaxed all but the semiconductor's middle in r²SCAN (PAW, 480 eV). A barrier joins r²SCAN's Fermi level to the bulk's HSE06 band edges through the electrostatic potential in that middle, with spin–orbit coupling in the valence edge. It and the interface energy are means of the cell's two interfaces. The interface energy is against the bulk semiconductor and the strained contact, whose strain energy is the learned potential's, at the chemical potentials given, which are in the middle of any range that is left free, and against the pure element for any added atoms. That with no reservoir has each cell at the potentials that favour it least, of those that the two crystals allow. A relaxation has settled once its forces are under 0.12 eV/Å and the next step promises under 0.03 eV, or once they are under 0.35 eV/Å and two steps have gained under 0.03 eV.", "check_against_measurements": {"summary": "This method failed its comparison with measurements on such contacts. Against published barriers of 12 compound contacts on Si and Ge, half of them sputtered nitrides and most with one reading, it was 0.30 eV off (root mean square). The difference between two contacts was 0.36 eV off, which is worse than the 0.26 eV of predicting none, and had the right sign in only 7 of 18 pairs that differ by 0.2 eV or more. Three of the nitrides, including the worst miss, had an amorphous layer at the interface, which the calculation lacks, but it fails without them too. SiGe and interface energies are unchecked. So these values are this method's, and aren't known to be a real contact's.", "properties": {}}, "known_limit": "In the comparison with measurements, six of the seven contacts on Ge whose electron barriers were calculated under 0.35 eV measure 0.49 to 0.60 eV. So a low calculated electron barrier on Ge, or a high one for holes, is probably not a real contact's.", "notes": ["every interface is clean and at 0 K; the search lets the outer 3 to 4 Å of each crystal mix, which for a reactive metal can take up most or all of the contact, as that may be only 11 Å thick", "the search is short and can miss the lowest arrangement, and the barriers have no image lowering or band bending", "the k-mesh is shifted to leave out the zone's centre, so states at a band's very edge aren't sampled; a negative barrier means that the Fermi level lies in the band, and its size is rough", "VASP supplied the band edges' small steps from the k-mesh to the true extrema, and the spin–orbit shift"], "caution": "Some of these results are doubtful; see the notes after them.", "electron_barrier_eV": 0.53, "hole_barrier_eV": 0.12, "hse06_band_gap_eV": 0.65, "interface_energy_J_per_m2": 1.0, "interface_energy_with_no_reservoir_J_per_m2": 1.07, "values_are": "means over the cells", "cells_without_a_result": 0, "barrier_standard_error_eV": 0.07, "barrier_standard_error_is": "from the 0.14 eV by which such a contact's cells usually scatter", "chemical_potentials_against_the_elements_eV": {"Ge": 0.0, "Cu": -0.11, "Zn": -0.11}, "cells": [{"contact_face": "(100)", "contact_strains_percent": [-2.8, -2.8], "area_angstrom2": 64.4, "formula": "Cu32Ge60Zn40", "electron_barrier_eV": 0.41, "hole_barrier_eV": 0.25, "interface_energy_J_per_m2": 0.98, "k_mesh": [4, 4, 1], "largest_force_eV_per_angstrom": 0.034, "relaxation_settled": true, "thickest_mixed_layer_angstrom": 0.0, "contact_atoms": 72, "contact_atoms_over_3.6_angstrom_from_the_semiconductors": 48, "structure_from_the_learned_potential": {"lattice_angstrom": [[8.027, 0.0, 0.0], [0.0, 8.027, 0.0], [-4.022, -0.008, 35.813]], "species": ["Zn", "Zn", "Zn", "Zn", "Zn", "Zn", "Zn", "Zn", "Cu", "Cu", "Cu", "Cu", "Cu", "Cu", "Cu", "Cu", "Zn", "Zn", "Zn", "Zn", "Zn", "Zn", "Zn", "Zn", "Ge", "Ge", "Ge", "Ge", "Ge", "Ge", "Ge", "Ge", "Ge", "Ge", "Ge", "Ge", "Ge", "Ge", "Ge", "Ge", "Ge", "Ge", "Ge", "Ge", "Ge", "Ge", "Ge", "Ge", "Ge", "Ge", "Ge", "Ge", "Ge", "Ge", "Ge", "Ge", "Ge", "Ge", "Ge", "Ge", "Ge", "Ge", "Ge", "Ge", "Ge", "Ge", "Ge", "Ge", "Ge", "Ge", "Ge", "Ge", "Ge", "Ge", "Ge", "Ge", "Ge", "Ge", "Ge", "Ge", "Ge", "Ge", "Ge", "Ge", "Zn", "Zn", "Zn", "Zn", "Zn", "Zn", "Zn", "Zn", "Cu", "Cu", "Cu", "Cu", "Cu", "Cu", "Cu", "Cu", "Zn", "Zn", "Zn", "Zn", "Zn", "Zn", "Zn", "Zn", "Cu", "Cu", "Cu", "Cu", "Cu", "Cu", "Cu", "Cu", "Zn", "Zn", "Zn", "Zn", "Zn", "Zn", "Zn", "Zn", "Cu", "Cu", "Cu", "Cu", "Cu", "Cu", "Cu", "Cu"], "cartesian_positions_angstrom": [[2.016, 4.024, -14.846], [6.03, 8.034, -14.846], [6.028, 4.022, -14.846], [2.016, 8.037, -14.846], [4.019, 2.018, -14.822], [8.033, 2.017, -14.822], [4.018, 6.031, -14.822], [8.031, 6.03, -14.821], [6.025, 2.014, -13.314], [2.012, 2.018, -13.314], [2.01, 6.031, -13.312], [6.023, 6.027, -13.311], [8.038, 4.024, -13.271], [8.039, 8.037, -13.271], [4.026, 0.012, -13.27], [4.024, 4.025, -13.27], [2.02, 8.038, -11.827], [6.032, 4.02, -11.826], [2.018, 4.024, -11.826], [6.034, 8.036, -11.826], [8.031, 2.017, -11.577], [8.03, 6.03, -11.577], [4.018, 2.018, -11.577], [4.017, 6.032, -11.576], [6.026, 2.011, -10.024], [6.025, 6.024, -10.025], [2.012, 6.024, -10.024], [2.013, 2.011, -10.025], [6.027, 8.033, -8.547], [6.028, 4.019, -8.547], [2.015, 8.031, -8.547], [2.016, 4.018, -8.547], [4.02, 0.003, -7.108], [4.021, 4.016, -7.108], [8.034, 4.016, -7.109], [8.034, 0.003, -7.109], [4.014, 6.022, -5.683], [4.014, 2.009, -5.683], [0.001, 6.023, -5.683], [0.001, 2.009, -5.683], [6.02, 2.007, -4.257], [6.02, 6.02, -4.257], [2.007, 2.007, -4.257], [2.007, 6.02, -4.257], [6.02, 4.013, -2.838], [6.02, 8.027, -2.838], [2.007, 4.013, -2.838], [2.007, 8.027, -2.838], [0.0, 0.0, -1.419], [0.0, 4.013, -1.419], [4.013, 0.0, -1.419], [4.013, 4.013, -1.419], [0.0, 2.007, 0.0], [0.0, 6.02, 0.0], [4.013, 2.007, 0.0], [4.013, 6.02, 0.0], [2.007, 6.02, 1.419], [2.007, 2.007, 1.419], [6.02, 6.02, 1.419], [6.02, 2.007, 1.419], [2.007, 8.027, 2.838], [2.007, 4.013, 2.838], [6.02, 8.027, 2.838], [6.02, 4.013, 2.838], [4.013, 4.013, 4.257], [4.013, 0.0, 4.257], [8.027, 4.013, 4.257], [8.027, 0.0, 4.257], [4.008, 6.02, 5.683], [4.008, 2.006, 5.683], [8.022, 6.02, 5.683], [8.022, 2.006, 5.683], [6.014, 2.001, 7.106], [6.014, 6.015, 7.106], [2.001, 6.017, 7.106], [2.001, 2.004, 7.106], [6.016, 4.007, 8.544], [2.003, -0.004, 8.544], [6.016, 8.02, 8.544], [2.003, 4.01, 8.544], [8.023, -0.0, 10.02], [4.009, 4.012, 10.02], [8.022, 4.013, 10.019], [4.009, 8.026, 10.02], [-0.002, 2.007, 11.57], [-0.002, 6.02, 11.571], [4.01, 2.006, 11.571], [4.01, 6.019, 11.571], [6.016, 4.03, 11.818], [6.016, 0.016, 11.818], [2.003, 4.011, 11.819], [2.002, 8.024, 11.819], [6.017, 2.02, 13.268], [6.017, 6.033, 13.268], [2.003, 6.016, 13.268], [2.002, 2.003, 13.268], [8.023, -0.002, 13.307], [4.011, 8.023, 13.307], [8.024, 4.01, 13.307], [4.011, 4.009, 13.307], [4.01, 6.018, 14.816], [4.01, 2.005, 14.816], [8.023, 6.019, 14.816], [8.023, 2.006, 14.818], [2.004, -0.002, 14.841], [6.017, 0.007, 14.842], [6.017, 4.02, 14.842], [2.004, 4.012, 14.842], [4.012, 4.013, 16.373], [2.005, 2.005, 16.349], [4.012, -0.0, 16.374], [2.005, 6.019, 16.349], [8.025, 4.014, 16.374], [6.018, 2.011, 16.35], [8.025, 0.0, 16.374], [6.018, 6.024, 16.349], [6.018, 4.016, 17.905], [4.011, 2.008, 17.905], [6.019, 0.003, 17.905], [4.011, 6.021, 17.904], [2.006, 4.013, 17.905], [8.025, 2.008, 17.904], [2.006, 0.0, 17.905], [8.024, 6.021, 17.904], [4.013, 4.015, 19.461], [2.005, 2.006, 19.436], [4.014, 0.001, 19.461], [2.004, 6.019, 19.435], [8.027, 4.015, 19.46], [6.018, 2.009, 19.436], [8.027, 0.002, 19.46], [6.017, 6.022, 19.436]]}, "structure_relaxed_in_r2scan": {"lattice_angstrom": [[8.027, 0.0, 0.0], [0.0, 8.027, 0.0], [-4.02, -0.008, 35.676]], "species": ["Zn", "Zn", "Zn", "Zn", "Zn", "Zn", "Zn", "Zn", "Cu", "Cu", "Cu", "Cu", "Cu", "Cu", "Cu", "Cu", "Zn", "Zn", "Zn", "Zn", "Zn", "Zn", "Zn", "Zn", "Ge", "Ge", "Ge", "Ge", "Ge", "Ge", "Ge", "Ge", "Ge", "Ge", "Ge", "Ge", "Ge", "Ge", "Ge", "Ge", "Ge", "Ge", "Ge", "Ge", "Ge", "Ge", "Ge", "Ge", "Ge", "Ge", "Ge", "Ge", "Ge", "Ge", "Ge", "Ge", "Ge", "Ge", "Ge", "Ge", "Ge", "Ge", "Ge", "Ge", "Ge", "Ge", "Ge", "Ge", "Ge", "Ge", "Ge", "Ge", "Ge", "Ge", "Ge", "Ge", "Ge", "Ge", "Ge", "Ge", "Ge", "Ge", "Ge", "Ge", "Zn", "Zn", "Zn", "Zn", "Zn", "Zn", "Zn", "Zn", "Cu", "Cu", "Cu", "Cu", "Cu", "Cu", "Cu", "Cu", "Zn", "Zn", "Zn", "Zn", "Zn", "Zn", "Zn", "Zn", "Cu", "Cu", "Cu", "Cu", "Cu", "Cu", "Cu", "Cu", "Zn", "Zn", "Zn", "Zn", "Zn", "Zn", "Zn", "Zn", "Cu", "Cu", "Cu", "Cu", "Cu", "Cu", "Cu", "Cu"], "cartesian_positions_angstrom": [[2.014, 4.023, -14.818], [6.027, 8.034, -14.818], [6.027, 4.022, -14.817], [2.014, 8.036, -14.817], [4.018, 2.016, -14.77], [8.032, 2.015, -14.77], [4.018, 6.029, -14.77], [8.031, 6.029, -14.77], [6.024, 2.015, -13.296], [2.011, 2.017, -13.296], [2.01, 6.03, -13.296], [6.023, 6.028, -13.295], [8.035, 4.022, -13.247], [8.036, 8.035, -13.247], [4.023, 0.009, -13.247], [4.021, 4.022, -13.246], [2.017, 8.036, -11.815], [6.029, 4.021, -11.815], [2.016, 4.022, -11.815], [6.03, 8.035, -11.814], [8.032, 2.014, -11.576], [8.032, 6.028, -11.576], [4.019, 2.014, -11.576], [4.018, 6.028, -11.576], [6.024, 2.014, -10.058], [6.023, 6.027, -10.058], [2.01, 6.027, -10.058], [2.011, 2.014, -10.058], [6.024, 8.033, -8.569], [6.024, 4.02, -8.569], [2.011, 8.033, -8.569], [2.011, 4.02, -8.569], [4.016, 0.003, -7.133], [4.017, 4.016, -7.133], [8.03, 4.017, -7.133], [8.03, 0.003, -7.133], [4.014, 6.023, -5.693], [4.014, 2.009, -5.693], [0.001, 6.023, -5.693], [0.001, 2.009, -5.693], [6.02, 2.007, -4.257], [6.02, 6.02, -4.257], [2.007, 2.007, -4.257], [2.007, 6.02, -4.257], [6.02, 4.013, -2.838], [6.02, 8.027, -2.838], [2.007, 4.013, -2.838], [2.007, 8.027, -2.838], [0.0, 0.0, -1.419], [0.0, 4.013, -1.419], [4.013, 0.0, -1.419], [4.013, 4.013, -1.419], [0.0, 2.007, 0.0], [0.0, 6.02, 0.0], [4.013, 2.007, 0.0], [4.013, 6.02, 0.0], [2.007, 6.02, 1.419], [2.007, 2.007, 1.419], [6.02, 6.02, 1.419], [6.02, 2.007, 1.419], [2.007, 8.027, 2.838], [2.007, 4.013, 2.838], [6.02, 8.027, 2.838], [6.02, 4.013, 2.838], [4.013, 4.013, 4.257], [4.013, 0.0, 4.257], [8.027, 4.013, 4.257], [8.027, 0.0, 4.257], [4.013, 6.02, 5.695], [4.013, 2.007, 5.695], [8.026, 6.02, 5.695], [8.026, 2.007, 5.695], [6.019, 2.005, 7.138], [6.019, 6.018, 7.138], [2.006, 6.021, 7.138], [2.006, 2.008, 7.138], [6.017, 4.011, 8.577], [2.004, 0.002, 8.577], [6.017, 8.024, 8.577], [2.004, 4.015, 8.577], [8.024, 0.0, 10.069], [4.01, 4.013, 10.069], [8.024, 4.014, 10.069], [4.01, 8.026, 10.07], [-0.002, 2.007, 11.591], [-0.002, 6.02, 11.591], [4.011, 2.007, 11.591], [4.011, 6.02, 11.591], [6.018, 4.023, 11.834], [6.018, 0.009, 11.834], [2.005, 4.011, 11.834], [2.004, 8.025, 11.834], [6.018, 2.014, 13.269], [6.018, 6.028, 13.269], [2.005, 6.018, 13.269], [2.004, 2.005, 13.269], [8.024, -0.001, 13.32], [4.011, 8.025, 13.319], [8.025, 4.012, 13.319], [4.011, 4.012, 13.319], [4.012, 6.019, 14.801], [4.012, 2.006, 14.801], [8.025, 6.02, 14.801], [8.025, 2.006, 14.802], [2.005, -0.001, 14.848], [6.018, 0.004, 14.849], [6.018, 4.017, 14.848], [2.005, 4.012, 14.849], [4.012, 4.013, 16.349], [2.005, 2.006, 16.322], [4.012, -0.0, 16.349], [2.005, 6.019, 16.322], [8.025, 4.014, 16.349], [6.018, 2.01, 16.322], [8.025, 0.0, 16.349], [6.018, 6.023, 16.322], [6.019, 4.015, 17.86], [4.012, 2.007, 17.86], [6.019, 0.002, 17.86], [4.012, 6.02, 17.86], [2.006, 4.012, 17.86], [8.025, 2.007, 17.86], [2.006, -0.0, 17.86], [8.025, 6.02, 17.86], [4.013, 4.014, 19.396], [2.005, 2.006, 19.369], [4.013, 0.0, 19.396], [2.005, 6.019, 19.368], [8.026, 4.014, 19.396], [6.019, 2.008, 19.369], [8.026, 0.001, 19.396], [6.018, 6.022, 19.369]]}}, {"contact_face": "(110)", "contact_strains_percent": [3.1, -2.8], "area_angstrom2": 96.6, "formula": "Cu56Ge102Zn56", "electron_barrier_eV": 0.57, "hole_barrier_eV": 0.09, "interface_energy_J_per_m2": 0.96, "rough_electron_barriers_at_the_semiconductors_upper_and_lower_faces_from_the_field_in_its_middle_eV": [0.5, 0.63], "k_mesh": [4, 2, 1], "largest_force_eV_per_angstrom": 0.055, "relaxation_settled": true, "thickest_mixed_layer_angstrom": 0.0, "contact_atoms": 112, "contact_atoms_over_3.6_angstrom_from_the_semiconductors": 84, "structure_from_the_learned_potential": {"lattice_angstrom": [[8.027, 0.0, 0.0], [0.0, 12.04, 0.0], [-4.009, -0.499, 39.047]], "species": ["Zn", "Zn", "Zn", "Zn", "Zn", "Zn", "Zn", "Zn", "Cu", "Cu", "Cu", "Cu", "Cu", "Cu", "Cu", "Cu", "Cu", "Cu", "Cu", "Cu", "Cu", "Cu", "Zn", "Cu", "Cu", "Zn", "Zn", "Zn", "Zn", "Zn", "Zn", "Zn", "Ge", "Ge", "Ge", "Ge", "Ge", "Ge", "Ge", "Ge", "Ge", "Ge", "Ge", "Ge", "Ge", "Ge", "Ge", "Ge", "Ge", "Ge", "Ge", "Ge", "Ge", "Ge", "Ge", "Ge", "Ge", "Ge", "Ge", "Ge", "Ge", "Ge", "Ge", "Ge", "Ge", "Ge", "Ge", "Ge", "Ge", "Ge", "Ge", "Ge", "Ge", "Ge", "Ge", "Ge", "Ge", "Ge", "Ge", "Ge", "Ge", "Ge", "Ge", "Ge", "Ge", "Ge", "Ge", "Ge", "Ge", "Ge", "Ge", "Ge", "Ge", "Ge", "Ge", "Ge", "Ge", "Ge", "Ge", "Ge", "Ge", "Ge", "Ge", "Ge", "Ge", "Ge", "Ge", "Ge", "Ge", "Ge", "Ge", "Ge", "Ge", "Ge", "Ge", "Ge", "Ge", "Ge", "Ge", "Ge", "Ge", "Ge", "Ge", "Ge", "Ge", "Ge", "Ge", "Ge", "Ge", "Ge", "Ge", "Ge", "Ge", "Ge", "Cu", "Cu", "Cu", "Cu", "Zn", "Zn", "Zn", "Zn", "Zn", "Zn", "Zn", "Zn", "Cu", "Cu", "Cu", "Cu", "Cu", "Cu", "Cu", "Cu", "Zn", "Zn", "Cu", "Cu", "Cu", "Cu", "Zn", "Zn", "Zn", "Zn", "Zn", "Zn", "Cu", "Zn", "Cu", "Zn", "Cu", "Zn", "Cu", "Zn", "Cu", "Zn", "Cu", "Zn", "Cu", "Zn", "Cu", "Zn", "Cu", "Zn", "Cu", "Zn", "Cu", "Zn", "Cu", "Zn", "Cu", "Zn", "Cu", "Zn", "Cu", "Zn", "Cu", "Zn", "Cu", "Zn", "Cu", "Zn", "Cu", "Zn", "Cu", "Zn", "Cu", "Zn", "Cu", "Zn", "Cu", "Zn", "Cu", "Zn"], "cartesian_positions_angstrom": [[4.03, 6.478, -17.03], [8.039, 6.48, -17.026], [4.03, 9.549, -17.003], [8.04, 9.549, -17.005], [4.026, 0.588, -16.967], [8.044, 3.408, -16.992], [4.024, 3.408, -16.99], [8.044, 0.586, -16.964], [6.034, 8.012, -17.002], [2.022, 8.009, -16.916], [6.035, 4.893, -16.819], [2.021, 4.902, -16.811], [6.036, 11.134, -16.787], [2.023, 11.131, -16.78], [6.035, 2.005, -16.517], [2.021, 2.003, -16.484], [8.041, 5.008, -15.069], [4.031, 5.012, -15.068], [4.032, 11.022, -15.047], [8.042, 11.016, -15.045], [3.99, 8.0, -15.03], [0.055, 8.007, -15.026], [6.037, 6.534, -14.949], [8.046, 2.011, -14.885], [4.022, 2.007, -14.885], [6.033, 9.478, -14.935], [2.019, 6.51, -14.874], [2.026, 9.503, -14.869], [6.033, 3.581, -14.467], [6.034, 0.429, -14.465], [2.022, 3.607, -14.429], [2.018, 0.401, -14.425], [8.005, 3.992, -12.862], [4.056, 3.993, -12.861], [4.053, 0.038, -12.857], [8.004, 0.037, -12.856], [4.695, 8.031, -12.76], [7.37, 8.034, -12.758], [4.095, 10.052, -11.406], [4.094, 6.016, -11.403], [4.029, 2.017, -11.396], [7.968, 10.054, -11.402], [8.031, 2.016, -11.396], [7.964, 6.014, -11.404], [2.019, 10.006, -10.041], [2.015, 6.061, -10.042], [2.017, 2.014, -9.966], [6.03, 2.015, -9.939], [6.03, 10.099, -9.888], [6.029, 5.969, -9.886], [2.014, 12.019, -8.576], [2.014, 4.048, -8.576], [2.014, 8.033, -8.563], [6.028, 8.034, -8.53], [6.027, 0.041, -8.483], [6.028, 3.987, -8.481], [4.015, 8.031, -7.115], [8.038, 8.031, -7.114], [3.999, 4.016, -7.103], [0.027, 12.045, -7.104], [3.999, 0.004, -7.104], [0.027, 4.016, -7.103], [4.002, 2.009, -5.679], [4.011, 6.026, -5.683], [4.011, 10.035, -5.683], [0.014, 2.01, -5.68], [0.005, 6.025, -5.683], [0.005, 10.035, -5.683], [6.02, 10.033, -4.257], [6.02, 2.007, -4.257], [6.02, 6.02, -4.257], [2.007, 10.033, -4.257], [2.007, 2.007, -4.257], [2.007, 6.02, -4.257], [6.02, 12.04, -2.838], [6.02, 4.013, -2.838], [6.02, 8.027, -2.838], [2.007, 12.04, -2.838], [2.007, 4.013, -2.838], [2.007, 8.027, -2.838], [0.0, 8.027, -1.419], [0.0, 0.0, -1.419], [0.0, 4.013, -1.419], [4.013, 8.027, -1.419], [4.013, 0.0, -1.419], [4.013, 4.013, -1.419], [0.0, 10.033, 0.0], [0.0, 2.007, 0.0], [0.0, 6.02, 0.0], [4.013, 10.033, 0.0], [4.013, 2.007, 0.0], [4.013, 6.02, 0.0], [2.007, 6.02, 1.419], [2.007, 10.033, 1.419], [2.007, 2.007, 1.419], [6.02, 6.02, 1.419], [6.02, 10.033, 1.419], [6.02, 2.007, 1.419], [2.007, 8.027, 2.838], [2.007, 12.04, 2.838], [2.007, 4.013, 2.838], [6.02, 8.027, 2.838], [6.02, 12.04, 2.838], [6.02, 4.013, 2.838], [4.013, 4.013, 4.257], [4.013, 8.027, 4.257], [4.013, 0.0, 4.257], [8.027, 4.013, 4.257], [8.027, 8.027, 4.257], [8.027, 0.0, 4.257], [4.01, 6.02, 5.759], [4.007, 10.036, 5.643], [4.008, 2.003, 5.654], [8.024, 6.019, 5.758], [8.022, 10.036, 5.65], [8.022, 2.003, 5.647], [2.005, 10.034, 7.043], [6.008, 10.034, 7.042], [6.02, 2.0, 7.05], [1.996, 2.0, 7.05], [6.016, 6.016, 7.258], [2.003, 6.016, 7.259], [2.003, 12.033, 8.457], [6.016, 12.032, 8.456], [6.01, 8.143, 8.6], [6.019, 3.891, 8.608], [2.002, 8.143, 8.601], [2.001, 3.891, 8.609], [4.011, 0.034, 9.916], [-0.005, 11.969, 9.915], [8.017, 8.566, 10.021], [4.011, 3.472, 10.031], [8.022, 3.51, 10.043], [4.006, 8.524, 10.033], [-0.002, 1.604, 11.719], [4.01, 10.413, 11.726], [4.007, 1.626, 11.769], [8.021, 10.392, 11.779], [6.015, -0.008, 11.9], [6.015, 6.02, 11.916], [2.001, 12.026, 11.896], [2.002, 6.017, 11.917], [1.992, 3.125, 11.977], [6.006, 8.91, 11.984], [2.012, 8.91, 11.972], [6.025, 3.116, 11.991], [4.011, 4.636, 12.106], [-0.004, 7.406, 12.096], [4.01, 7.381, 12.106], [8.02, 4.659, 12.115], [6.027, 10.528, 13.898], [2.014, 1.494, 13.878], [6.011, 1.484, 13.897], [1.997, 10.519, 13.89], [0.001, -0.002, 13.853], [4.009, 12.016, 13.853], [6.012, 7.508, 14.045], [6.027, 4.535, 14.04], [1.999, 4.529, 14.036], [2.014, 7.514, 14.035], [8.023, 2.971, 13.982], [4.015, 9.048, 13.991], [4.015, 2.989, 13.999], [8.023, 9.029, 14.01], [0.002, 6.044, 14.147], [4.011, 6.02, 14.147], [4.018, 4.467, 16.05], [6.026, 2.951, 16.013], [0.008, 4.466, 16.035], [2.013, 2.942, 16.005], [4.022, 7.579, 16.079], [6.026, 6.018, 16.097], [0.005, 7.575, 16.094], [2.013, 6.022, 16.086], [4.018, 10.556, 15.971], [6.028, 9.08, 16.042], [0.01, 10.562, 15.969], [2.012, 9.075, 16.034], [4.024, 1.446, 15.961], [6.026, 12.022, 15.976], [0.003, 1.448, 15.963], [2.014, 12.031, 15.957], [2.019, 4.44, 18.072], [4.024, 2.954, 18.003], [6.028, 4.443, 18.095], [0.01, 2.96, 17.999], [2.016, 7.554, 18.097], [4.025, 5.998, 18.063], [6.033, 7.557, 18.11], [0.01, 5.99, 18.064], [2.019, 10.592, 18.08], [4.022, 9.087, 18.07], [6.03, 10.58, 18.108], [0.013, 9.092, 18.072], [2.017, 1.458, 18.071], [4.027, 12.026, 17.997], [6.032, 1.463, 18.08], [0.008, 12.025, 17.998], [0.011, 4.425, 20.044], [2.025, 2.925, 20.172], [4.036, 4.43, 20.045], [6.035, 2.917, 20.188], [0.026, 7.532, 20.051], [2.022, 5.943, 20.097], [4.021, 7.53, 20.052], [6.037, 5.968, 20.12], [0.01, 10.608, 20.08], [2.024, 9.109, 20.121], [4.037, 10.61, 20.079], [6.036, 9.082, 20.149], [0.021, 1.482, 19.973], [2.023, 12.094, 20.199], [4.027, 1.477, 19.976], [6.038, 12.104, 20.212]]}, "structure_relaxed_in_r2scan": {"lattice_angstrom": [[8.027, 0.0, 0.0], [0.0, 12.04, 0.0], [-4.019, -0.514, 39.147]], "species": ["Zn", "Zn", "Zn", "Zn", "Zn", "Zn", "Zn", "Zn", "Cu", "Cu", "Cu", "Cu", "Cu", "Cu", "Cu", "Cu", "Cu", "Cu", "Cu", "Cu", "Cu", "Cu", "Zn", "Cu", "Cu", "Zn", "Zn", "Zn", "Zn", "Zn", "Zn", "Zn", "Ge", "Ge", "Ge", "Ge", "Ge", "Ge", "Ge", "Ge", "Ge", "Ge", "Ge", "Ge", "Ge", "Ge", "Ge", "Ge", "Ge", "Ge", "Ge", "Ge", "Ge", "Ge", "Ge", "Ge", "Ge", "Ge", "Ge", "Ge", "Ge", "Ge", "Ge", "Ge", "Ge", "Ge", "Ge", "Ge", "Ge", "Ge", "Ge", "Ge", "Ge", "Ge", "Ge", "Ge", "Ge", "Ge", "Ge", "Ge", "Ge", "Ge", "Ge", "Ge", "Ge", "Ge", "Ge", "Ge", "Ge", "Ge", "Ge", "Ge", "Ge", "Ge", "Ge", "Ge", "Ge", "Ge", "Ge", "Ge", "Ge", "Ge", "Ge", "Ge", "Ge", "Ge", "Ge", "Ge", "Ge", "Ge", "Ge", "Ge", "Ge", "Ge", "Ge", "Ge", "Ge", "Ge", "Ge", "Ge", "Ge", "Ge", "Ge", "Ge", "Ge", "Ge", "Ge", "Ge", "Ge", "Ge", "Ge", "Ge", "Ge", "Ge", "Cu", "Cu", "Cu", "Cu", "Zn", "Zn", "Zn", "Zn", "Zn", "Zn", "Zn", "Zn", "Cu", "Cu", "Cu", "Cu", "Cu", "Cu", "Cu", "Cu", "Zn", "Zn", "Cu", "Cu", "Cu", "Cu", "Zn", "Zn", "Zn", "Zn", "Zn", "Zn", "Cu", "Zn", "Cu", "Zn", "Cu", "Zn", "Cu", "Zn", "Cu", "Zn", "Cu", "Zn", "Cu", "Zn", "Cu", "Zn", "Cu", "Zn", "Cu", "Zn", "Cu", "Zn", "Cu", "Zn", "Cu", "Zn", "Cu", "Zn", "Cu", "Zn", "Cu", "Zn", "Cu", "Zn", "Cu", "Zn", "Cu", "Zn", "Cu", "Zn", "Cu", "Zn", "Cu", "Zn", "Cu", "Zn", "Cu", "Zn"], "cartesian_positions_angstrom": [[4.03, 6.481, -17.046], [8.038, 6.481, -17.043], [4.03, 9.556, -17.021], [8.038, 9.557, -17.023], [4.025, 0.645, -17.037], [8.045, 3.361, -17.044], [4.022, 3.361, -17.042], [8.042, 0.642, -17.034], [6.035, 8.017, -17.023], [2.02, 8.012, -16.908], [6.034, 4.862, -16.831], [2.02, 4.868, -16.84], [6.033, 11.19, -16.813], [2.021, 11.188, -16.822], [6.034, 2.001, -16.397], [2.019, 1.996, -16.357], [8.047, 4.969, -15.099], [4.017, 4.973, -15.099], [4.02, 11.079, -15.091], [8.045, 11.072, -15.088], [3.984, 8.002, -15.024], [0.053, 8.009, -15.022], [6.034, 6.515, -14.965], [8.037, 2.004, -14.856], [4.027, 2.0, -14.858], [6.03, 9.515, -14.964], [2.017, 6.486, -14.906], [2.022, 9.548, -14.926], [6.03, 3.634, -14.438], [6.032, 0.369, -14.423], [2.019, 3.635, -14.398], [2.017, 0.362, -14.381], [8.005, 4.002, -12.846], [4.053, 4.002, -12.846], [4.054, 0.012, -12.835], [8.006, 0.013, -12.835], [4.722, 8.024, -12.752], [7.338, 8.026, -12.751], [4.09, 10.031, -11.388], [4.094, 6.018, -11.387], [4.026, 2.01, -11.388], [7.964, 10.032, -11.386], [8.029, 2.01, -11.388], [7.96, 6.018, -11.387], [2.014, 10.0, -10.027], [2.013, 6.053, -10.029], [2.014, 2.009, -9.961], [6.027, 2.01, -9.938], [6.026, 10.087, -9.881], [6.026, 5.961, -9.877], [2.011, 12.016, -8.572], [2.011, 4.04, -8.571], [2.011, 8.027, -8.552], [6.025, 8.026, -8.526], [6.024, 0.034, -8.479], [6.024, 3.979, -8.472], [4.013, 8.027, -7.113], [8.035, 8.027, -7.113], [3.995, 4.013, -7.1], [0.026, 12.041, -7.103], [3.996, 0.001, -7.103], [0.026, 4.013, -7.1], [3.999, 2.006, -5.68], [4.01, 6.024, -5.682], [4.01, 10.031, -5.684], [0.016, 2.006, -5.68], [0.005, 6.024, -5.682], [0.004, 10.031, -5.684], [6.02, 10.033, -4.257], [6.02, 2.007, -4.257], [6.02, 6.02, -4.257], [2.007, 10.033, -4.257], [2.007, 2.007, -4.257], [2.007, 6.02, -4.257], [6.02, 12.04, -2.838], [6.02, 4.013, -2.838], [6.02, 8.027, -2.838], [2.007, 12.04, -2.838], [2.007, 4.013, -2.838], [2.007, 8.027, -2.838], [0.0, 8.027, -1.419], [0.0, 0.0, -1.419], [0.0, 4.013, -1.419], [4.013, 8.027, -1.419], [4.013, 0.0, -1.419], [4.013, 4.013, -1.419], [0.0, 10.033, 0.0], [0.0, 2.007, 0.0], [0.0, 6.02, 0.0], [4.013, 10.033, 0.0], [4.013, 2.007, 0.0], [4.013, 6.02, 0.0], [2.007, 6.02, 1.419], [2.007, 10.033, 1.419], [2.007, 2.007, 1.419], [6.02, 6.02, 1.419], [6.02, 10.033, 1.419], [6.02, 2.007, 1.419], [2.007, 8.027, 2.838], [2.007, 12.04, 2.838], [2.007, 4.013, 2.838], [6.02, 8.027, 2.838], [6.02, 12.04, 2.838], [6.02, 4.013, 2.838], [4.013, 4.013, 4.257], [4.013, 8.027, 4.257], [4.013, 0.0, 4.257], [8.027, 4.013, 4.257], [8.027, 8.027, 4.257], [8.027, 0.0, 4.257], [4.013, 6.027, 5.754], [4.012, 10.038, 5.618], [4.012, 2.001, 5.655], [8.026, 6.026, 5.754], [8.025, 10.038, 5.622], [8.026, 2.001, 5.651], [2.008, 10.044, 6.993], [6.016, 10.044, 6.993], [6.022, 2.01, 7.058], [2.004, 2.012, 7.06], [6.02, 6.035, 7.242], [2.006, 6.037, 7.241], [2.006, 12.015, 8.427], [6.017, 12.014, 8.427], [6.018, 8.188, 8.566], [6.021, 3.916, 8.596], [2.006, 8.188, 8.565], [2.005, 3.919, 8.599], [4.012, -0.148, 9.882], [-0.002, 11.85, 9.875], [8.025, 8.697, 9.991], [4.015, 3.521, 10.037], [8.024, 3.531, 10.044], [4.013, 8.664, 9.999], [-0.006, 1.573, 11.634], [4.007, 10.422, 11.811], [4.014, 1.592, 11.65], [8.029, 10.424, 11.837], [6.016, 0.026, 11.928], [6.017, 6.009, 11.895], [2.007, 12.08, 11.922], [2.005, 6.01, 11.889], [1.998, 3.067, 11.992], [6.016, 8.892, 11.981], [2.006, 8.881, 11.967], [6.024, 3.072, 12.0], [4.01, 4.648, 12.117], [-0.001, 7.405, 12.04], [4.009, 7.394, 12.054], [8.025, 4.661, 12.128], [6.028, 10.508, 13.883], [2.016, 1.497, 13.937], [6.012, 1.49, 13.934], [1.998, 10.504, 13.855], [0.002, -0.006, 13.892], [4.012, 12.012, 13.89], [6.011, 7.5, 14.009], [6.028, 4.529, 14.025], [1.999, 4.528, 14.005], [2.017, 7.496, 14.004], [8.024, 2.96, 13.988], [4.015, 9.017, 14.029], [4.016, 2.98, 13.998], [8.026, 8.996, 14.038], [-0.002, 6.074, 14.146], [4.016, 6.047, 14.145], [4.022, 4.496, 16.071], [6.025, 2.963, 16.024], [0.003, 4.493, 16.053], [2.013, 2.974, 16.019], [4.015, 7.556, 16.171], [6.026, 6.031, 16.069], [0.01, 7.555, 16.19], [2.012, 6.021, 16.059], [4.021, 10.529, 16.023], [6.026, 9.044, 16.014], [0.003, 10.533, 16.015], [2.011, 9.054, 16.0], [4.016, 1.444, 15.995], [6.026, 12.007, 15.97], [0.009, 1.448, 16.005], [2.012, 11.997, 15.956], [2.02, 4.466, 18.1], [4.023, 2.965, 18.022], [6.026, 4.472, 18.115], [0.009, 2.975, 18.02], [2.013, 7.544, 18.124], [4.024, 5.99, 18.138], [6.032, 7.542, 18.142], [0.008, 5.978, 18.138], [2.018, 10.557, 18.093], [4.022, 9.075, 18.135], [6.027, 10.55, 18.118], [0.01, 9.084, 18.137], [2.014, 1.456, 18.066], [4.025, 12.012, 18.034], [6.032, 1.46, 18.078], [0.007, 12.007, 18.035], [0.0, 4.402, 20.112], [2.018, 2.908, 20.209], [4.034, 4.405, 20.109], [6.03, 2.891, 20.219], [0.026, 7.525, 20.104], [2.017, 5.921, 20.174], [4.01, 7.525, 20.107], [6.031, 5.96, 20.201], [-0.001, 10.609, 20.142], [2.018, 9.11, 20.193], [4.037, 10.61, 20.139], [6.031, 9.069, 20.224], [0.018, 1.486, 19.964], [2.017, 12.098, 20.22], [4.018, 1.483, 19.967], [6.032, 12.118, 20.232]]}}, {"contact_face": "(110)", "contact_strains_percent": [3.1, -2.8], "area_angstrom2": 48.3, "formula": "Cu28Ge45Zn30", "electron_barrier_eV": 0.49, "hole_barrier_eV": 0.17, "interface_energy_J_per_m2": 0.97, "k_mesh": [6, 4, 1], "largest_force_eV_per_angstrom": 0.03, "relaxation_settled": true, "thickest_mixed_layer_angstrom": 0.0, "contact_atoms": 58, "contact_atoms_over_3.6_angstrom_from_the_semiconductors": 40, "structure_from_the_learned_potential": {"lattice_angstrom": [[4.013, 4.013, 0.0], [-8.027, 4.013, 0.0], [-1.721, 1.696, 36.893]], "species": ["Zn", "Zn", "Zn", "Cu", "Cu", "Zn", "Cu", "Cu", "Cu", "Cu", "Zn", "Zn", "Cu", "Cu", "Zn", "Zn", "Zn", "Ge", "Ge", "Ge", "Ge", "Ge", "Ge", "Ge", "Ge", "Ge", "Ge", "Ge", "Ge", "Ge", "Ge", "Ge", "Ge", "Ge", "Ge", "Ge", "Ge", "Ge", "Ge", "Ge", "Ge", "Ge", "Ge", "Ge", "Ge", "Ge", "Ge", "Ge", "Ge", "Ge", "Ge", "Ge", "Ge", "Ge", "Ge", "Ge", "Ge", "Ge", "Ge", "Ge", "Ge", "Ge", "Zn", "Zn", "Zn", "Cu", "Cu", "Zn", "Zn", "Cu", "Cu", "Cu", "Cu", "Zn", "Cu", "Cu", "Zn", "Zn", "Zn", "Cu", "Zn", "Cu", "Zn", "Cu", "Zn", "Cu", "Zn", "Cu", "Zn", "Cu", "Zn", "Cu", "Zn", "Cu", "Zn", "Cu", "Zn", "Cu", "Zn", "Cu", "Zn", "Cu", "Zn"], "cartesian_positions_angstrom": [[-2.092, 2.397, -14.355], [-0.117, 4.354, -14.296], [-5.113, 5.392, -14.266], [-2.599, 4.914, -14.443], [-4.631, 2.824, -14.427], [-3.116, 7.404, -14.195], [0.406, 1.878, -14.094], [2.389, 3.894, -14.053], [0.896, 5.469, -12.314], [-1.16, 3.341, -12.211], [-1.678, 5.957, -12.323], [-3.674, 3.915, -12.376], [-4.18, 6.415, -12.103], [-6.137, 4.513, -12.107], [1.302, 2.952, -11.984], [-0.59, 0.896, -11.981], [-0.379, 4.874, -10.364], [-2.089, 2.007, -10.114], [-5.425, 5.995, -9.962], [-2.741, 6.131, -9.987], [2.093, 4.027, -8.593], [-2.088, 3.995, -8.604], [-6.036, 4.036, -8.559], [0.008, 4.001, -7.185], [0.022, 0.083, -7.08], [-4.046, 3.962, -7.091], [-4.011, 6.034, -5.709], [-0.001, 2.054, -5.665], [0.002, 5.976, -5.686], [-2.007, 2.007, -4.257], [-2.007, 6.02, -4.257], [-6.02, 6.02, -4.257], [-2.007, 4.013, -2.838], [-6.02, 4.013, -2.838], [2.007, 4.013, -2.838], [0.0, 0.0, -1.419], [0.0, 4.013, -1.419], [-4.013, 4.013, -1.419], [0.0, 2.007, 0.0], [0.0, 6.02, 0.0], [-4.013, 6.02, 0.0], [-2.007, 6.02, 1.419], [2.007, 2.007, 1.419], [-2.007, 2.007, 1.419], [-6.02, 4.013, 2.838], [2.007, 4.013, 2.838], [-2.007, 4.013, 2.838], [0.0, 4.013, 4.257], [-4.013, 4.013, 4.257], [-8.027, 4.013, 4.257], [-0.05, 6.02, 5.686], [-3.974, 6.018, 5.667], [0.008, 2.007, 5.709], [-2.065, 1.962, 7.089], [-5.946, 6.034, 7.082], [-2.025, 6.017, 7.186], [2.014, 3.987, 8.56], [-2.042, 3.917, 8.6], [-6.018, 4.089, 8.593], [0.092, 3.274, 9.983], [-0.037, 0.584, 9.964], [-4.025, 3.928, 10.118], [-1.164, 5.64, 10.359], [-5.132, 5.424, 11.983], [-3.082, 7.314, 11.984], [2.495, 3.886, 12.111], [0.387, 1.835, 12.098], [-2.12, 2.339, 12.365], [-0.079, 4.336, 12.312], [-2.685, 4.852, 12.216], [-4.576, 2.892, 12.316], [-6.185, 4.419, 14.049], [-4.186, 6.451, 14.094], [1.333, 2.931, 14.197], [-1.163, 3.454, 14.432], [0.765, 5.435, 14.413], [-0.676, 0.939, 14.264], [-1.717, 5.936, 14.296], [-3.676, 3.958, 14.354], [-2.774, 5.048, 16.39], [-2.278, 2.512, 16.48], [2.22, 4.009, 16.333], [-5.286, 5.518, 16.172], [-4.798, 3.015, 16.373], [-0.272, 4.533, 16.531], [0.243, 2.046, 16.354], [-3.281, 7.554, 16.196], [-4.294, 6.515, 18.271], [-3.783, 4.017, 18.442], [0.756, 5.534, 18.617], [1.232, 3.027, 18.466], [-6.278, 4.544, 18.271], [-1.767, 6.034, 18.443], [-1.282, 3.506, 18.615], [-0.764, 1.006, 18.43], [2.25, 4.052, 20.547], [-5.309, 5.542, 20.406], [-4.807, 3.023, 20.513], [-0.267, 4.536, 20.694], [0.198, 2.014, 20.561], [-3.289, 7.547, 20.352], [-2.777, 5.048, 20.496], [-2.301, 2.534, 20.715]]}, "structure_relaxed_in_r2scan": {"lattice_angstrom": [[4.013, 4.013, 0.0], [-8.027, 4.013, 0.0], [-1.756, 1.719, 36.925]], "species": ["Zn", "Zn", "Zn", "Cu", "Cu", "Zn", "Cu", "Cu", "Cu", "Cu", "Zn", "Zn", "Cu", "Cu", "Zn", "Zn", "Zn", "Ge", "Ge", "Ge", "Ge", "Ge", "Ge", "Ge", "Ge", "Ge", "Ge", "Ge", "Ge", "Ge", "Ge", "Ge", "Ge", "Ge", "Ge", "Ge", "Ge", "Ge", "Ge", "Ge", "Ge", "Ge", "Ge", "Ge", "Ge", "Ge", "Ge", "Ge", "Ge", "Ge", "Ge", "Ge", "Ge", "Ge", "Ge", "Ge", "Ge", "Ge", "Ge", "Ge", "Ge", "Ge", "Zn", "Zn", "Zn", "Cu", "Cu", "Zn", "Zn", "Cu", "Cu", "Cu", "Cu", "Zn", "Cu", "Cu", "Zn", "Zn", "Zn", "Cu", "Zn", "Cu", "Zn", "Cu", "Zn", "Cu", "Zn", "Cu", "Zn", "Cu", "Zn", "Cu", "Zn", "Cu", "Zn", "Cu", "Zn", "Cu", "Zn", "Cu", "Zn", "Cu", "Zn"], "cartesian_positions_angstrom": [[-2.109, 2.422, -14.36], [-0.14, 4.379, -14.264], [-5.117, 5.416, -14.285], [-2.612, 4.963, -14.481], [-4.661, 2.831, -14.437], [-3.138, 7.426, -14.194], [0.392, 1.911, -14.097], [2.363, 3.915, -14.063], [0.904, 5.497, -12.29], [-1.161, 3.324, -12.185], [-1.694, 5.952, -12.326], [-3.67, 3.929, -12.429], [-4.186, 6.418, -12.087], [-6.137, 4.528, -12.144], [1.314, 2.961, -11.999], [-0.588, 0.892, -11.99], [-0.401, 4.922, -10.359], [-2.068, 1.982, -10.071], [-5.44, 5.988, -9.938], [-2.756, 6.109, -9.954], [2.104, 4.011, -8.553], [-2.083, 3.971, -8.566], [-6.03, 4.016, -8.543], [0.017, 3.99, -7.162], [0.031, 0.066, -7.053], [-4.047, 3.961, -7.072], [-4.011, 6.023, -5.697], [-0.001, 2.042, -5.653], [0.003, 5.974, -5.68], [-2.007, 2.007, -4.257], [-2.007, 6.02, -4.257], [-6.02, 6.02, -4.257], [-2.007, 4.013, -2.838], [-6.02, 4.013, -2.838], [2.007, 4.013, -2.838], [0.0, 0.0, -1.419], [0.0, 4.013, -1.419], [-4.013, 4.013, -1.419], [0.0, 2.007, 0.0], [0.0, 6.02, 0.0], [-4.013, 6.02, 0.0], [-2.007, 6.02, 1.419], [2.007, 2.007, 1.419], [-2.007, 2.007, 1.419], [-6.02, 4.013, 2.838], [2.007, 4.013, 2.838], [-2.007, 4.013, 2.838], [0.0, 4.013, 4.257], [-4.013, 4.013, 4.257], [-8.027, 4.013, 4.257], [-0.046, 6.022, 5.674], [-3.979, 6.018, 5.654], [0.004, 2.008, 5.696], [-2.06, 1.971, 7.066], [-5.957, 6.045, 7.061], [-2.026, 6.032, 7.16], [2.003, 4.004, 8.539], [-2.048, 3.932, 8.56], [-6.025, 4.101, 8.562], [0.077, 3.28, 9.948], [-0.041, 0.577, 9.935], [-4.028, 3.95, 10.082], [-1.143, 5.628, 10.36], [-5.146, 5.432, 11.974], [-3.075, 7.325, 11.984], [2.498, 3.89, 12.125], [0.388, 1.834, 12.064], [-2.107, 2.35, 12.39], [-0.088, 4.325, 12.306], [-2.712, 4.849, 12.196], [-4.558, 2.913, 12.292], [-6.165, 4.394, 14.05], [-4.154, 6.433, 14.078], [1.354, 2.906, 14.184], [-1.117, 3.437, 14.451], [0.779, 5.405, 14.408], [-0.652, 0.929, 14.26], [-1.689, 5.909, 14.267], [-3.653, 3.936, 14.362], [-2.783, 5.075, 16.386], [-2.298, 2.524, 16.463], [2.209, 4.023, 16.332], [-5.289, 5.535, 16.15], [-4.825, 3.028, 16.373], [-0.277, 4.552, 16.553], [0.233, 2.055, 16.374], [-3.3, 7.563, 16.206], [-4.314, 6.499, 18.288], [-3.778, 4.015, 18.458], [0.778, 5.541, 18.644], [1.226, 3.033, 18.477], [-6.264, 4.566, 18.257], [-1.767, 6.034, 18.459], [-1.291, 3.486, 18.618], [-0.756, 0.994, 18.435], [2.259, 4.048, 20.537], [-5.308, 5.526, 20.441], [-4.804, 3.0, 20.542], [-0.264, 4.522, 20.699], [0.197, 2.002, 20.575], [-3.272, 7.542, 20.337], [-2.756, 5.046, 20.531], [-2.299, 2.532, 20.75]]}}, {"contact_face": "(100)", "contact_strains_percent": [-2.8, -2.8], "area_angstrom2": 80.5, "formula": "Cu40Ge85Zn52", "electron_barrier_eV": 0.67, "hole_barrier_eV": -0.02, "interface_energy_J_per_m2": 1.08, "k_mesh": [4, 4, 1], "largest_force_eV_per_angstrom": 0.042, "relaxation_settled": true, "thickest_mixed_layer_angstrom": 0.0, "contact_atoms": 92, "contact_atoms_over_3.6_angstrom_from_the_semiconductors": 70, "structure_from_the_learned_potential": {"lattice_angstrom": [[4.013, 8.027, 0.0], [-8.027, 4.013, 0.0], [-1.269, -1.63, 39.411]], "species": ["Zn", "Zn", "Zn", "Zn", "Zn", "Zn", "Zn", "Zn", "Zn", "Zn", "Cu", "Cu", "Cu", "Cu", "Cu", "Cu", "Cu", "Cu", "Cu", "Cu", "Zn", "Zn", "Zn", "Zn", "Zn", "Zn", "Zn", "Zn", "Zn", "Zn", "Zn", "Ge", "Ge", "Ge", "Ge", "Ge", "Ge", "Ge", "Ge", "Ge", "Ge", "Ge", "Ge", "Ge", "Ge", "Ge", "Ge", "Ge", "Ge", "Ge", "Ge", "Ge", "Ge", "Ge", "Ge", "Ge", "Ge", "Ge", "Ge", "Ge", "Ge", "Ge", "Ge", "Ge", "Ge", "Ge", "Ge", "Ge", "Ge", "Ge", "Ge", "Ge", "Ge", "Ge", "Ge", "Ge", "Ge", "Ge", "Ge", "Ge", "Ge", "Ge", "Ge", "Ge", "Ge", "Ge", "Ge", "Ge", "Ge", "Ge", "Ge", "Ge", "Ge", "Ge", "Ge", "Ge", "Ge", "Ge", "Ge", "Ge", "Ge", "Ge", "Ge", "Ge", "Ge", "Ge", "Ge", "Ge", "Ge", "Ge", "Ge", "Ge", "Ge", "Ge", "Ge", "Ge", "Zn", "Zn", "Zn", "Zn", "Zn", "Zn", "Zn", "Zn", "Zn", "Zn", "Zn", "Cu", "Cu", "Cu", "Cu", "Cu", "Cu", "Cu", "Cu", "Cu", "Cu", "Zn", "Zn", "Zn", "Zn", "Zn", "Zn", "Zn", "Zn", "Zn", "Zn", "Cu", "Cu", "Cu", "Cu", "Cu", "Cu", "Cu", "Cu", "Cu", "Cu", "Zn", "Zn", "Zn", "Zn", "Zn", "Zn", "Zn", "Zn", "Zn", "Zn", "Cu", "Cu", "Cu", "Cu", "Cu", "Cu", "Cu", "Cu", "Cu", "Cu"], "cartesian_positions_angstrom": [[-1.738, 9.856, -18.134], [0.99, 9.478, -18.117], [-4.584, 10.231, -18.082], [-2.582, 4.216, -18.104], [-0.174, 1.029, -18.064], [-5.28, 4.591, -18.088], [-2.245, 6.972, -18.046], [0.608, 6.548, -18.009], [-4.934, 7.391, -17.964], [0.251, 3.825, -17.929], [2.189, 7.869, -16.648], [-2.918, 11.461, -16.596], [-0.64, 8.223, -16.585], [-3.363, 8.728, -16.551], [-6.515, 6.056, -16.509], [-1.504, 2.601, -16.473], [-4.112, 3.021, -16.448], [-1.066, 5.434, -16.405], [-3.658, 5.598, -16.358], [1.931, 5.093, -16.379], [0.283, 3.656, -15.129], [-4.92, 7.213, -15.074], [-1.784, 9.858, -15.015], [-0.209, 1.015, -15.007], [0.962, 9.354, -14.964], [-4.496, 10.472, -14.974], [0.571, 6.713, -14.974], [-2.191, 7.134, -14.87], [-5.515, 4.51, -14.806], [-2.217, 4.176, -14.522], [1.978, 4.864, -13.649], [-3.731, 7.955, -12.944], [-4.052, 4.034, -12.904], [-0.231, 4.047, -12.745], [3.32, 8.051, -12.733], [0.785, 8.019, -12.728], [-3.997, 10.009, -11.48], [-3.954, 2.038, -11.451], [-3.99, 6.012, -11.416], [0.032, 6.057, -11.353], [-0.056, 2.029, -11.36], [-1.974, 10.033, -10.037], [-6.012, 6.021, -10.004], [-2.014, 6.068, -9.946], [2.056, 5.944, -9.939], [-2.022, 2.064, -9.9], [-6.008, 4.008, -8.582], [2.016, 8.015, -8.555], [-2.007, 8.068, -8.539], [-1.995, 4.067, -8.501], [-6.018, 7.981, -8.509], [4.026, 8.025, -7.13], [-4.02, 4.029, -7.112], [0.01, 8.03, -7.118], [-4.006, 8.027, -7.099], [0.007, 4.015, -7.083], [0.002, 10.04, -5.69], [-4.013, 6.024, -5.676], [-4.013, 10.04, -5.686], [0.0, 1.998, -5.683], [0.002, 6.03, -5.678], [2.007, 6.02, -4.257], [-2.007, 2.007, -4.257], [-2.007, 6.02, -4.257], [-2.007, 10.033, -4.257], [-6.02, 6.02, -4.257], [2.007, 8.027, -2.838], [-2.007, 4.013, -2.838], [-2.007, 8.027, -2.838], [-6.02, 4.013, -2.838], [-6.02, 8.027, -2.838], [-4.013, 8.027, -1.419], [0.0, 0.0, -1.419], [0.0, 4.013, -1.419], [0.0, 8.027, -1.419], [-4.013, 4.013, -1.419], [-4.013, 10.033, 0.0], [0.0, 2.007, 0.0], [0.0, 6.02, 0.0], [0.0, 10.033, 0.0], [-4.013, 6.02, 0.0], [-2.007, 6.02, 1.419], [-2.007, 10.033, 1.419], [-6.02, 6.02, 1.419], [2.007, 6.02, 1.419], [-2.007, 2.007, 1.419], [-2.007, 8.027, 2.838], [-6.02, 4.013, 2.838], [-6.02, 8.027, 2.838], [2.007, 8.027, 2.838], [-2.007, 4.013, 2.838], [0.0, 4.013, 4.257], [0.0, 8.027, 4.257], [-4.013, 4.013, 4.257], [-4.013, 8.027, 4.257], [0.0, 0.0, 4.257], [-0.061, 6.021, 5.668], [0.043, 10.03, 5.662], [-4.028, 6.018, 5.711], [-4.038, 10.032, 5.692], [0.032, 2.009, 5.688], [-1.969, 10.059, 7.046], [-1.966, 2.019, 7.102], [1.92, 5.976, 7.086], [-2.028, 6.015, 7.155], [-6.025, 5.996, 7.18], [-2.002, 8.091, 8.504], [2.03, 7.998, 8.505], [-2.03, 3.993, 8.573], [-6.002, 3.964, 8.595], [1.97, 4.004, 8.628], [-4.03, 11.258, 9.867], [-4.001, 8.723, 9.878], [0.017, 8.276, 9.892], [-4.012, 4.06, 10.054], [-0.085, 3.739, 10.098], [0.812, 6.059, 10.792], [-3.892, 2.227, 11.675], [-3.544, 5.517, 11.97], [-0.912, 2.198, 12.029], [-5.61, 8.516, 12.115], [-2.706, 11.086, 12.098], [2.678, 7.457, 12.108], [-3.027, 8.232, 12.15], [-6.217, 5.803, 12.171], [-0.843, 4.925, 12.233], [-0.387, 7.751, 12.272], [1.056, 6.111, 13.519], [-2.461, 3.654, 13.514], [1.391, 9.088, 13.549], [-5.038, 4.105, 13.604], [-1.448, 9.531, 13.618], [-1.995, 6.541, 13.668], [0.686, 3.374, 13.709], [0.177, 0.627, 13.732], [-4.614, 6.954, 13.756], [-4.188, 9.856, 13.786], [-0.217, 7.792, 15.092], [-0.652, 4.959, 15.094], [2.507, 7.412, 15.155], [-1.077, 2.237, 15.171], [-3.466, 5.29, 15.225], [-3.85, 2.569, 15.255], [-3.002, 8.23, 15.239], [2.189, 4.609, 15.231], [-6.224, 5.743, 15.278], [-2.591, 11.035, 15.288], [0.944, 6.195, 16.721], [0.538, 3.411, 16.706], [0.095, 0.573, 16.683], [-4.27, 9.825, 16.737], [-1.793, 6.568, 16.659], [-2.192, 3.798, 16.77], [1.374, 8.97, 16.73], [-4.635, 6.992, 16.721], [-5.018, 4.177, 16.848], [-1.394, 9.372, 16.782], [2.572, 7.401, 18.31], [2.161, 4.585, 18.283], [-6.303, 5.811, 18.242], [-2.694, 11.032, 18.263], [-0.22, 7.758, 18.302], [-0.613, 4.996, 18.304], [-1.016, 2.163, 18.283], [-3.045, 8.163, 18.266], [-3.395, 5.418, 18.273], [-3.784, 2.566, 18.28], [0.958, 6.18, 19.869], [0.571, 3.344, 19.856], [0.194, 0.608, 19.904], [-4.243, 9.811, 19.825], [-1.84, 6.542, 19.874], [-2.213, 3.773, 19.829], [1.408, 9.027, 19.85], [-4.668, 6.964, 19.812], [-5.059, 4.211, 19.727], [-1.436, 9.424, 19.709]]}, "structure_relaxed_in_r2scan": {"lattice_angstrom": [[4.013, 8.027, 0.0], [-8.027, 4.013, 0.0], [-1.255, -1.631, 39.505]], "species": ["Zn", "Zn", "Zn", "Zn", "Zn", "Zn", "Zn", "Zn", "Zn", "Zn", "Cu", "Cu", "Cu", "Cu", "Cu", "Cu", "Cu", "Cu", "Cu", "Cu", "Zn", "Zn", "Zn", "Zn", "Zn", "Zn", "Zn", "Zn", "Zn", "Zn", "Zn", "Ge", "Ge", "Ge", "Ge", "Ge", "Ge", "Ge", "Ge", "Ge", "Ge", "Ge", "Ge", "Ge", "Ge", "Ge", "Ge", "Ge", "Ge", "Ge", "Ge", "Ge", "Ge", "Ge", "Ge", "Ge", "Ge", "Ge", "Ge", "Ge", "Ge", "Ge", "Ge", "Ge", "Ge", "Ge", "Ge", "Ge", "Ge", "Ge", "Ge", "Ge", "Ge", "Ge", "Ge", "Ge", "Ge", "Ge", "Ge", "Ge", "Ge", "Ge", "Ge", "Ge", "Ge", "Ge", "Ge", "Ge", "Ge", "Ge", "Ge", "Ge", "Ge", "Ge", "Ge", "Ge", "Ge", "Ge", "Ge", "Ge", "Ge", "Ge", "Ge", "Ge", "Ge", "Ge", "Ge", "Ge", "Ge", "Ge", "Ge", "Ge", "Ge", "Ge", "Ge", "Ge", "Zn", "Zn", "Zn", "Zn", "Zn", "Zn", "Zn", "Zn", "Zn", "Zn", "Zn", "Cu", "Cu", "Cu", "Cu", "Cu", "Cu", "Cu", "Cu", "Cu", "Cu", "Zn", "Zn", "Zn", "Zn", "Zn", "Zn", "Zn", "Zn", "Zn", "Zn", "Cu", "Cu", "Cu", "Cu", "Cu", "Cu", "Cu", "Cu", "Cu", "Cu", "Zn", "Zn", "Zn", "Zn", "Zn", "Zn", "Zn", "Zn", "Zn", "Zn", "Cu", "Cu", "Cu", "Cu", "Cu", "Cu", "Cu", "Cu", "Cu", "Cu"], "cartesian_positions_angstrom": [[-1.752, 9.865, -18.16], [0.978, 9.472, -18.124], [-4.588, 10.242, -18.091], [-2.587, 4.231, -18.118], [-0.159, 1.031, -18.06], [-5.294, 4.596, -18.095], [-2.255, 6.978, -18.067], [0.596, 6.551, -18.017], [-4.946, 7.388, -17.962], [0.246, 3.831, -17.922], [2.183, 7.874, -16.658], [-2.898, 11.461, -16.579], [-0.66, 8.229, -16.59], [-3.372, 8.72, -16.554], [-6.521, 6.064, -16.47], [-1.508, 2.608, -16.477], [-4.116, 3.031, -16.453], [-1.078, 5.444, -16.382], [-3.666, 5.61, -16.362], [1.912, 5.08, -16.383], [0.252, 3.681, -15.1], [-4.91, 7.214, -15.049], [-1.778, 9.856, -15.03], [-0.24, 0.99, -15.01], [0.952, 9.368, -14.965], [-4.519, 10.458, -15.0], [0.602, 6.736, -14.979], [-2.199, 7.145, -14.855], [-5.486, 4.504, -14.78], [-2.281, 4.149, -14.553], [1.969, 4.853, -13.608], [-3.716, 7.948, -12.893], [-4.064, 4.051, -12.836], [-0.29, 4.029, -12.713], [3.338, 8.054, -12.701], [0.81, 8.025, -12.707], [-3.983, 10.018, -11.445], [-3.962, 2.027, -11.427], [-3.981, 6.02, -11.368], [0.029, 6.059, -11.348], [-0.057, 2.018, -11.328], [-1.97, 10.026, -10.001], [-6.012, 6.018, -9.969], [-2.003, 6.061, -9.917], [2.054, 5.942, -9.937], [-2.029, 2.048, -9.884], [-6.006, 4.004, -8.558], [2.01, 8.005, -8.549], [-2.004, 8.057, -8.514], [-1.992, 4.056, -8.488], [-6.018, 7.984, -8.497], [4.019, 8.021, -7.125], [-4.019, 4.024, -7.101], [0.012, 8.023, -7.106], [-4.006, 8.027, -7.09], [0.009, 4.011, -7.076], [0.004, 10.034, -5.685], [-4.014, 6.022, -5.673], [-4.014, 10.039, -5.682], [0.002, 1.994, -5.68], [0.001, 6.025, -5.674], [2.007, 6.02, -4.257], [-2.007, 2.007, -4.257], [-2.007, 6.02, -4.257], [-2.007, 10.033, -4.257], [-6.02, 6.02, -4.257], [2.007, 8.027, -2.838], [-2.007, 4.013, -2.838], [-2.007, 8.027, -2.838], [-6.02, 4.013, -2.838], [-6.02, 8.027, -2.838], [-4.013, 8.027, -1.419], [0.0, 0.0, -1.419], [0.0, 4.013, -1.419], [0.0, 8.027, -1.419], [-4.013, 4.013, -1.419], [-4.013, 10.033, 0.0], [0.0, 2.007, 0.0], [0.0, 6.02, 0.0], [0.0, 10.033, 0.0], [-4.013, 6.02, 0.0], [-2.007, 6.02, 1.419], [-2.007, 10.033, 1.419], [-6.02, 6.02, 1.419], [2.007, 6.02, 1.419], [-2.007, 2.007, 1.419], [-2.007, 8.027, 2.838], [-6.02, 4.013, 2.838], [-6.02, 8.027, 2.838], [2.007, 8.027, 2.838], [-2.007, 4.013, 2.838], [0.0, 4.013, 4.257], [0.0, 8.027, 4.257], [-4.013, 4.013, 4.257], [-4.013, 8.027, 4.257], [0.0, 0.0, 4.257], [-0.047, 6.021, 5.662], [0.035, 10.028, 5.651], [-4.028, 6.014, 5.7], [-4.041, 10.033, 5.69], [0.024, 2.011, 5.672], [-1.976, 10.06, 7.029], [-1.976, 2.013, 7.073], [1.926, 5.973, 7.092], [-2.019, 6.013, 7.121], [-6.031, 5.991, 7.15], [-2.007, 8.089, 8.467], [2.031, 8.004, 8.494], [-2.022, 3.987, 8.526], [-6.014, 3.966, 8.566], [1.978, 3.983, 8.602], [-4.029, 11.238, 9.838], [-3.991, 8.709, 9.835], [0.0, 8.32, 9.858], [-4.002, 4.077, 9.988], [-0.095, 3.705, 10.052], [0.796, 6.054, 10.75], [-3.884, 2.28, 11.689], [-3.552, 5.502, 11.928], [-0.906, 2.206, 12.017], [-5.625, 8.536, 12.137], [-2.693, 11.087, 12.075], [2.696, 7.429, 12.1], [-3.054, 8.258, 12.138], [-6.224, 5.807, 12.166], [-0.842, 4.903, 12.208], [-0.368, 7.776, 12.239], [1.048, 6.125, 13.508], [-2.468, 3.665, 13.497], [1.397, 9.088, 13.517], [-5.039, 4.107, 13.585], [-1.443, 9.541, 13.599], [-1.998, 6.539, 13.613], [0.69, 3.386, 13.705], [0.2, 0.632, 13.719], [-4.616, 6.928, 13.731], [-4.177, 9.868, 13.778], [-0.22, 7.791, 15.062], [-0.658, 4.972, 15.073], [2.511, 7.423, 15.14], [-1.073, 2.241, 15.146], [-3.464, 5.293, 15.216], [-3.839, 2.571, 15.246], [-2.996, 8.22, 15.215], [2.209, 4.611, 15.227], [-6.212, 5.749, 15.288], [-2.589, 11.038, 15.292], [0.943, 6.201, 16.724], [0.528, 3.427, 16.704], [0.092, 0.575, 16.689], [-4.265, 9.822, 16.754], [-1.782, 6.573, 16.66], [-2.182, 3.797, 16.773], [1.374, 8.966, 16.722], [-4.627, 6.996, 16.746], [-5.006, 4.18, 16.873], [-1.385, 9.369, 16.783], [2.574, 7.415, 18.338], [2.153, 4.586, 18.308], [-6.317, 5.817, 18.265], [-2.691, 11.037, 18.296], [-0.21, 7.763, 18.342], [-0.61, 5.001, 18.342], [-1.015, 2.158, 18.308], [-3.032, 8.157, 18.299], [-3.374, 5.421, 18.305], [-3.77, 2.562, 18.317], [0.977, 6.187, 19.928], [0.572, 3.346, 19.919], [0.203, 0.617, 19.968], [-4.247, 9.814, 19.861], [-1.83, 6.542, 19.932], [-2.201, 3.772, 19.89], [1.422, 9.03, 19.932], [-4.681, 6.961, 19.856], [-5.059, 4.222, 19.781], [-1.435, 9.429, 19.767]]}}], "notes_on_the_results": {"notes": ["at hole barriers under 0.02 eV the Fermi level is inside r²SCAN's own valence band, whose holes may hold the barrier up", "the search could add or remove atoms at the chemical potentials given, as if from a reservoir, and the interface energy includes what that gained; had the two crystals been their only source, with pure elements left over, the same cells would give 1.07 J/m², or less if those elements reacted in turn"]}, "run_times": ["structure search with the learned potential PET-MAD, 5 runs (103 to 214 atoms): 370 to 914 s each on 16 vCPUs (AMD EPYC, Intel Xeon).", "r²SCAN relaxation in our DFT code, 3 runs (103 to 177 atoms): 175 to 261 s each on 16 vCPUs (AMD EPYC).", "r²SCAN single point in our DFT code (132 atoms): 2,105 s on 16 vCPUs (Intel Xeon).", "r²SCAN relaxation in our DFT code (214 atoms): 480 s on 60 vCPUs (AMD EPYC).", "r²SCAN single point in our DFT code, 2 runs (177 to 214 atoms): 264 to 283 s each on 60 vCPUs (AMD EPYC).", "r²SCAN single point in our DFT code (103 atoms): 173 s on 16 vCPUs (AMD EPYC)."]}